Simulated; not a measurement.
{"formula": "MnAuZn2", "space_group": "I4/mmm", "property": "optical response and colour of a metal", "method": {"name": "r²SCAN", "program": "dft", "known_error": "In our tests on 21 metals, its reflectance near 633 nm missed the measured one by 4 percentage points in the median, but by 19 to 28 in copper, TiN and AuAl₂, and in an earlier test by 38 in VN."}, "notes": ["The spectrum is that of independent particles, without local fields or spin–orbit coupling. The free electrons' damping isn't calculated, but taken as 0.1 eV. The transitions between bands are smeared by 0.1 eV, and their lifetimes, which would smooth peaks and dips, are left out.", "A reflectance is a flat surface's at normal incidence, and the colour is that of its mirror reflection in daylight. They and ε are means over polarisations. The film is free-standing and has that mean ε, and the sunlight is AM1.5G. The sphere is far smaller than the wavelength, and a value for a range is a mean over photon energy. The dip is the lowest clear local minimum from 390 to 750 nm, and its place is only rough.", "r²SCAN puts the filled d bands of Au too high, so any transitions from them begin too low, in a true metal by some tenths of an eV. These are the figures of the magnetic order that is given, and can change much with that order. The plasma energy and colour can be far off if the moments are false.", "The lowest plasmon is taken as the first energy at which ε₁ rises through zero with an ε₂ under 2, or under 5 if that zero is sharp. The strongest peak of energy loss can lie far higher. Over 8 eV ε₁ often grazes zero, so the plasmon can be many eV wide, and another zero could have counted. Its energy hasn't been tested against measurement.", "The remaining notes are on the crystal's structure and ground state.", "r²SCAN can give a metal moments that are too large, or that the real one lacks, and can choose the wrong order."], "caution": "The crystal's structure or ground state is in some doubt; see the notes after the results.", "structure": {"cell": {"a": 4.161, "c": 6.899}, "sites": [["Mn", "2a", 0, 0, 0], ["Au", "2b", 0, 0, 0.5], ["Zn", "4d", 0, 0.5, 0.25]], "relaxed_in": "r²SCAN", "starting_structure": "a calculated one from the Alexandria database"}, "values": {"unscreened_plasma_energy_of_free_electrons_eV": 7.16, "least_unscreened_plasma_energy_over_polarisations_eV": 6.98, "polarisation_of_plasmon_and_onset": "none, as they are those of the mean ε", "lowest_plasmon_eV": 12.18, "interband_onset_eV": null, "reflectance_percent": {"450 nm": 44, "550 nm": 51, "633 nm": 58, "650 nm": 59}, "permittivity_at_633_nm": {"ε1": -6.1, "ε2": 13}, "dip_in_reflectance": {"wavelength_nm": 400, "reflectance_percent": 40}, "interband_ε2": {"0.5 eV": 32, "0.75 eV": 14, "1 eV": 11, "1.25 eV": 9.6, "1.5 eV": 11, "2 eV": 12, "3 eV": 11, "5 eV": 6.5}, "plasmonic_quality_−ε1/ε2_at_633_nm": 0.47, "colour_CIELAB": {"L*": 77, "a*": 3, "b*": 8, "C*": 8}, "sunlight_absorbed_by_an_opaque_piece_percent": 35, "daylight_through_a_10_nm_film_percent": 35, "width_of_hyperbolic_range_eV": 0.0, "absorption_of_a_small_sphere_in_water_um2_per_um3": {"400 to 700 nm": 21, "700 to 1350 nm": 6.3}, "mean_interband_ε2_from_800_to_2500_nm": 13}, "ground_state": {"method": "r²SCAN", "program": "dft", "energy_above_hull_meV_per_atom": 33, "magnetic_order": "ferromagnetic", "kind_of_order_is_decided_in_this_method": false}, "notes_on_the_results": {"notes": ["The free electrons' plasma energy is 7.16 eV (7.0 across c and 7.5 along c). The mean ε₁ first rises through zero at 2.80 eV, but with an ε₂ of 11 that is too damped to count as a plasmon. The lowest zero that is sharp, or has little loss, is the plasmon at 12.18 eV.", "Up to 8 eV, the mean ε₂ of the transitions between bands has local peaks of 16 at 1.8 eV and 16 at 3.5 eV. It is already over 1 at 0.3 eV, the lowest energy that is looked at, so no onset is given. A clear window, in which it stays under 1 just above the plasmon, is looked for only where the plasmon lies under 5 eV.", "At 633 nm, by axis, ε is −7.8 + 13i across c and −2.6 + 12i along c. Depending on the polarisation, it reflects 62% across c and 50% along c, a contrast of 11 points by the unrounded values.", "Between 0.5 and 5 eV, a small sphere of it in water absorbs with its most prominent peak at 2.92 eV, where its cross-section for each volume is 26 μm² per μm³ and ε is 0.37 + 8.8i for the polarisation that absorbs most. By 5 eV that cross-section has risen further, to 79. The sphere's plasmon needs ε₁ near −3.5 and a small ε₂.", "From 2.29 eV to 2.86 eV, ε₁ is negative for one polarisation and positive for another, and that is the widest of several such stretches. But to count as hyperbolic it has to be larger in size than ε₂ in both, and no such range is 0.05 eV wide. Within that stretch it comes nearest at 2.56 eV, where ε is −1.6 + 9.8i across c and 1.4 + 14i along c.", "The remaining notes are on the crystal's structure and ground state.", "The magnetic order is undecided, since the lowest states are too close to rank with confidence."]}, "run_times": {"this_property": ["r²SCAN single point with independent-particle optics (4 atoms, 3,456 k-points, 56 bands, k·p interpolation between the k-points, spin-polarised): 3.1 min on 4 vCPUs (Intel Xeon)."]}}